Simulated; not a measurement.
{"material": "amorphous SiO₂/largely crystalline HfO₂ with an oxide layer of 75% Ca and 25% P", "family": "dipole layers between amorphous silica and largely crystalline hafnia", "design": {"dopant": "P", "codopant": "Ca", "share": 75}, "added_cations_1e14_per_cm2": {"Ca": 5.44, "P": 1.81}, "method": "Learned potentials made this structure. NEP89 quenched the two films, and PET-MAD relaxed them, and then, with every mass set to 25 u, melted the middle of the stack at 5000 K, held it at 3200 K for 4.5 ps, cooled it to 1400 K in 9 ps and then to 100 K, and relaxed it. r²SCAN at 500 eV (PAW, Γ point, dipole correction) then relaxed it for up to 12 steps, towards 0.12 eV/Å. Atoms tagged 0 stayed where the potentials put them, and those tagged 2 moved as one body. The undoped stacks' and crystalline oxides' values were calculated beforehand in the DFT code, with the same PAW files. A threshold shift is the vacuum step of a blank, which is the same stack with a layer of HfO₂, less this stack's. In trials with P alone, no chain of bonds joined the silica to the hafnia in 3 of 16 cells. The shift of such a cell is that of two separate faces with the oxide between them, and not of a bonded gate stack.", "check_against_measurements": "This method missed its check: for six elements, differences between mean shifts were 0.32 V off, where 0.25 was allowed and predicting no change gives 0.44. That supports a large change's direction, and not its size. The other quantities are unchecked. No measured shift was compared for Ca. No measured shift was compared for P.", "limits": "There is no silicon channel, gate metal or fixed charge, and the layer was put at the interface by hand. The potentials have no explicit long-range electrostatics. PET-MAD's energies favour large dipoles more than r²SCAN's do, so it probably exaggerates differences between layers. The slab's free faces can set its gap. The melt's height is fixed by an assumed volume for each oxide, which the added thickness mostly repeats.", "note": "This is one small glass. Its step scatters from glass to glass by 0.6 to 1.2 V, depending on the layer, so only the mean of many is a prediction. A state's shares are as the DFT code divides it among the atoms, and another division would give other shares.", "zero_of_the_shifts": "The blank only adds HfO₂ to HfO₂, which should shift nothing, yet its vacuum step lies 0.26 ± 0.05 V from that of the stack with no layer, for an unknown cause. So the zero of these shifts is unsure by about that much, and those from the blank were mostly more negative than the measured ones.", "threshold_shift_of_all_cells_V": {"mean": -0.69, "standard_error": 0.088, "cells": 128, "mean_from_the_stack_with_no_layer": -0.425}, "r2SCAN": {"vacuum_step_hafnia_less_silica_eV": -0.19, "slab_gap_eV": 4.043, "highest_filled_state_shares": {"Si": 0.0, "O": 0.94, "Hf": 0.06, "Ca": 0.0, "P": 0.0}, "lowest_empty_state_shares": {"Si": 0.15, "O": 0.66, "Hf": 0.04, "Ca": 0.15, "P": 0.0}, "threshold_shift_V": -1.651, "largest_force_left_eV_per_angstrom": 0.301, "dopants": {"Ca": {"effective_coordination_number": 4.63, "oxygen_bond_angstrom": 2.351, "share_of_its_oxygens_on_Si": 0.38, "share_of_its_oxygens_on_Hf": 0.58}, "P": {"effective_coordination_number": 3.94, "oxygen_bond_angstrom": 1.542, "share_of_its_oxygens_on_Si": 0.0, "share_of_its_oxygens_on_Hf": 0.62}}, "Si_O_Si_bridges": 44, "oxygens_on_one_Si": 8, "O_O_bonds": 0}, "structure_from_the_learned_potentials": {"cell_angstrom": [10.5, 10.5, 29.0], "elements": "Si O O O O Si Si O O O Si O Si O O Si Si O Si Si O O O O O O O Si O O Si O O O O O O O Si O Si Si O O Si O Si O O O O Si O O O O Si O O O Si O O Si O O Si O O Si Si Si O O O O Hf O O Hf Hf O O O O O Hf O O O O O Hf O O O Hf O O O O O O Hf O O Hf Hf Hf O O O O O Hf O O Hf Hf Hf O O Hf O O Hf O O O O Hf Hf O O Hf O Hf O Hf Hf O Hf Hf O O O O Ca P Ca Ca Ca O O Ca O O O P O Ca O O", "tags": "1111101001001000110101010100110100111100100110101001001000011110010110111121112112111211121211222122111121221212211111122222212121221122221222221111111111111111111", "positions_angstrom": [[9.836, 2.832, 12.063], [7.147, 4.744, 15.947], [2.827, 8.664, 10.949], [8.372, 9.614, 12.556], [8.769, 3.882, 12.648], [1.683, 9.349, 5.87], [9.166, 6.828, 9.62], [3.358, 4.165, 8.466], [4.925, 0.256, 5.627], [8.644, 8.221, 10.298], [9.61, 0.079, 6.054], [5.833, 0.377, 8.094], [3.499, 1.662, 11.266], [0.012, 7.313, 8.746], [5.95, 8.423, 5.298], [5.747, 9.278, 8.364], [8.373, 1.81, 9.924], [3.243, 3.226, 11.626], [7.364, 8.308, 6.142], [6.225, 2.097, 12.267], [2.105, 6.207, 7.713], [0.78, 3.473, 12.331], [8.967, 1.576, 5.876], [8.715, 0.215, 15.05], [4.511, 8.769, 7.419], [5.301, 8.819, 9.838], [7.072, 8.589, 7.725], [4.584, 9.181, 5.825], [7.006, 1.157, 13.366], [2.348, 0.63, 11.786], [1.116, 0.447, 8.175], [4.908, 1.207, 11.884], [8.209, 4.13, 6.566], [3.106, 8.949, 5.147], [7.48, 5.98, 13.259], [10.12, 6.005, 13.5], [8.75, 0.254, 10.2], [7.813, 7.413, 15.343], [8.014, 2.541, 6.798], [8.266, 6.064, 8.467], [9.199, 9.5, 11.115], [0.682, 6.831, 7.342], [0.907, 7.991, 6.263], [0.254, 9.356, 11.614], [7.037, 6.059, 15.016], [1.533, 2.036, 8.16], [8.488, 0.487, 13.534], [8.243, 2.182, 8.37], [1.704, 4.99, 10.265], [2.145, 10.183, 7.182], [6.48, 2.259, 6.39], [1.712, 9.823, 11.041], [10.131, 0.107, 7.612], [10.202, 5.732, 6.686], [7.102, 2.208, 10.875], [7.892, 6.78, 5.973], [8.597, 5.654, 6.917], [3.987, 2.076, 7.2], [8.492, 9.428, 5.734], [9.167, 5.891, 10.98], [2.026, 4.302, 11.718], [3.767, 6.516, 9.732], [9.658, 2.645, 10.473], [5.31, 1.259, 6.831], [0.48, 10.253, 5.176], [3.582, 1.703, 9.663], [3.064, 2.584, 8.398], [1.267, 10.318, 9.6], [4.985, 7.412, 11.941], [2.675, 5.5, 9.033], [4.212, 7.842, 10.612], [8.909, 5.509, 12.58], [7.31, 2.878, 19.883], [7.25, 0.324, 20.232], [1.978, 9.366, 22.04], [8.73, 0.548, 18.133], [7.371, 9.539, 18.63], [5.655, 0.404, 18.192], [8.977, 9.366, 22.038], [4.137, 9.606, 18.467], [1.838, 6.867, 19.747], [3.728, 9.039, 23.852], [0.286, 7.988, 20.163], [3.865, 1.869, 15.472], [3.694, 2.721, 19.859], [1.974, 1.393, 21.838], [0.042, 4.518, 18.206], [0.168, 5.454, 20.112], [3.622, 7.98, 19.577], [5.477, 4.114, 22.038], [0.478, 2.737, 19.275], [8.978, 4.118, 22.041], [5.506, 6.908, 19.73], [3.791, 0.226, 20.143], [3.727, 1.347, 23.792], [0.226, 6.599, 23.803], [3.729, 10.478, 22.322], [2.508, 2.598, 17.524], [7.228, 6.598, 23.798], [1.978, 4.117, 22.036], [0.218, 0.444, 20.254], [7.23, 8.103, 20.118], [0.041, 5.092, 16.289], [5.594, 1.765, 19.712], [0.23, 3.788, 23.851], [8.896, 5.759, 18.236], [5.477, 7.893, 23.428], [0.226, 10.48, 22.322], [7.247, 4.38, 18.375], [7.226, 3.788, 23.853], [2.046, 5.314, 18.309], [0.226, 9.041, 23.851], [8.975, 1.394, 21.841], [3.809, 5.493, 20.217], [3.798, 4.242, 18.541], [1.708, 3.204, 15.189], [2.039, 6.703, 15.24], [9.065, 1.726, 19.659], [9.052, 7.112, 19.782], [8.977, 7.894, 23.429], [8.978, 6.645, 21.844], [3.729, 6.597, 23.8], [5.477, 2.642, 23.428], [5.475, 1.393, 21.842], [0.227, 1.347, 23.794], [1.923, 1.396, 19.724], [7.226, 9.039, 23.852], [8.875, 8.373, 18.159], [5.475, 6.641, 21.844], [5.688, 8.345, 18.118], [8.977, 2.642, 23.427], [1.976, 7.895, 23.432], [8.925, 3.193, 17.962], [3.213, 9.004, 16.677], [0.228, 5.232, 22.329], [5.478, 9.364, 22.036], [3.728, 5.231, 22.327], [7.228, 1.346, 23.799], [1.132, 5.221, 14.605], [7.228, 5.229, 22.326], [1.976, 6.645, 21.847], [1.978, 2.642, 23.424], [7.229, 10.48, 22.325], [3.727, 3.788, 23.852], [3.772, 4.252, 16.24], [9.634, 1.428, 12.84], [5.343, 5.654, 18.131], [9.814, 7.437, 16.349], [2.946, 2.912, 16.056], [6.58, 8.209, 13.336], [3.919, 6.722, 16.32], [5.876, 2.884, 15.454], [5.593, 3.116, 18.046], [5.831, 3.403, 13.082], [10.04, 1.124, 16.46], [1.337, 7.861, 17.806], [2.027, 10.325, 18.242], [2.487, 5.302, 12.868], [1.73, 9.186, 17.165], [7.105, 5.507, 20.109], [4.778, 5.353, 12.833], [5.479, 6.469, 14.692], [0.695, 9.646, 16.182]]}, "structure_after_r2SCAN": {"cell_angstrom": [10.5, 10.5, 29.0], "elements": "Si O O O O Si Si O O O Si O Si O O Si Si O Si Si O O O O O O O Si O O Si O O O O O O O Si O Si Si O O Si O Si O O O O Si O O O O Si O O O Si O O Si O O Si O O Si Si Si O O O O Hf O O Hf Hf O O O O O Hf O O O O O Hf O O O Hf O O O O O O Hf O O Hf Hf Hf O O O O O Hf O O Hf Hf Hf O O Hf O O Hf O O O O Hf Hf O O Hf O Hf O Hf Hf O Hf Hf O O O O Ca P Ca Ca Ca O O Ca O O O P O Ca O O", "tags": "1111101001001000110101010100110100111100100110101001001000011110010110111121112112111211121211222122111121221212211111122222212121221122221222221111111111111111111", "positions_angstrom": [[9.844, 3.089, 12.064], [7.477, 5.486, 15.741], [2.825, 8.636, 10.876], [8.459, 9.811, 12.496], [8.883, 4.185, 12.747], [1.683, 9.349, 5.87], [9.146, 6.904, 9.579], [3.358, 4.165, 8.466], [4.925, 0.256, 5.627], [8.68, 8.325, 10.268], [9.61, 0.079, 6.054], [5.833, 0.377, 8.094], [3.551, 1.677, 11.271], [0.012, 7.313, 8.746], [5.95, 8.423, 5.298], [5.747, 9.278, 8.364], [8.412, 1.906, 9.945], [3.265, 3.223, 11.623], [7.364, 8.308, 6.142], [6.268, 2.196, 12.325], [2.105, 6.207, 7.713], [0.839, 3.591, 12.305], [8.967, 1.576, 5.876], [8.997, 0.411, 15.011], [4.511, 8.769, 7.419], [5.314, 8.831, 9.839], [7.072, 8.589, 7.725], [4.584, 9.181, 5.825], [7.043, 1.213, 13.414], [2.443, 0.602, 11.785], [1.116, 0.447, 8.175], [4.966, 1.277, 11.927], [8.209, 4.13, 6.566], [3.106, 8.949, 5.147], [7.601, 6.386, 13.126], [10.288, 6.443, 13.171], [8.915, 0.38, 10.18], [8.072, 8.125, 14.97], [8.014, 2.541, 6.798], [8.266, 6.064, 8.467], [9.282, 9.594, 11.082], [0.682, 6.831, 7.342], [0.907, 7.991, 6.263], [0.309, 9.391, 11.625], [7.271, 6.776, 14.8], [1.533, 2.036, 8.16], [8.565, 0.626, 13.526], [8.243, 2.182, 8.37], [1.693, 4.986, 10.226], [2.145, 10.183, 7.182], [6.48, 2.259, 6.39], [1.765, 9.825, 11.034], [10.131, 0.107, 7.612], [10.202, 5.732, 6.686], [7.142, 2.232, 10.917], [7.892, 6.78, 5.973], [8.597, 5.654, 6.917], [3.987, 2.076, 7.2], [8.492, 9.428, 5.734], [9.153, 5.938, 10.873], [2.109, 4.346, 11.678], [3.786, 6.517, 9.667], [9.612, 2.861, 10.485], [5.31, 1.259, 6.831], [0.48, 10.253, 5.176], [3.608, 1.708, 9.661], [3.064, 2.584, 8.398], [1.288, 10.339, 9.603], [4.99, 7.416, 11.886], [2.675, 5.5, 9.033], [4.207, 7.815, 10.573], [8.993, 5.804, 12.499], [7.746, 4.145, 19.401], [7.712, 1.612, 19.688], [2.464, 10.716, 21.533], [9.178, 1.892, 17.538], [7.875, 10.835, 18.073], [6.145, 1.758, 17.534], [9.462, 10.716, 21.531], [4.625, 10.91, 17.863], [2.33, 8.228, 19.24], [4.214, 10.39, 23.345], [0.787, 9.34, 19.589], [3.996, 2.684, 15.466], [4.172, 4.058, 19.538], [2.46, 2.743, 21.331], [0.511, 5.781, 17.853], [0.682, 6.826, 19.63], [4.107, 9.31, 19.005], [5.963, 5.464, 21.531], [0.915, 4.102, 19.05], [9.464, 5.468, 21.534], [6.002, 8.227, 19.204], [4.31, 1.542, 19.552], [4.213, 2.697, 23.285], [0.712, 7.949, 23.296], [4.215, 11.829, 21.815], [2.85, 3.869, 17.36], [7.713, 7.948, 23.291], [2.464, 5.468, 21.53], [0.699, 1.721, 19.709], [7.724, 9.422, 19.589], [0.518, 6.34, 15.956], [6.029, 3.023, 19.244], [0.716, 5.138, 23.344], [9.342, 7.022, 17.798], [5.963, 9.244, 22.921], [0.712, 11.831, 21.816], [7.712, 5.619, 17.932], [7.712, 5.138, 23.346], [2.574, 6.643, 17.795], [0.712, 10.392, 23.344], [9.461, 2.744, 21.334], [4.276, 6.85, 19.745], [4.246, 5.525, 18.209], [1.755, 3.934, 15.085], [2.409, 7.673, 14.408], [9.539, 3.013, 19.15], [9.54, 8.436, 19.278], [9.462, 9.244, 22.922], [9.464, 7.995, 21.337], [4.214, 7.948, 23.293], [5.962, 3.992, 22.921], [5.961, 2.743, 21.335], [0.713, 2.698, 23.288], [2.379, 2.717, 19.22], [7.711, 10.389, 23.346], [9.387, 9.674, 17.658], [5.961, 7.991, 21.338], [6.195, 9.673, 17.61], [9.463, 3.993, 22.92], [2.462, 9.245, 22.925], [9.434, 4.484, 17.597], [3.727, 10.2, 16.09], [0.714, 6.583, 21.822], [5.964, 10.714, 21.529], [4.214, 6.582, 21.82], [7.714, 2.697, 23.292], [1.428, 6.1, 14.257], [7.714, 6.58, 21.819], [2.462, 7.995, 21.34], [2.463, 3.993, 22.917], [7.714, 11.831, 21.818], [4.213, 5.139, 23.345], [3.902, 5.189, 15.579], [9.628, 1.707, 12.89], [5.759, 6.911, 17.655], [10.061, 8.693, 15.8], [3.116, 3.851, 15.814], [6.439, 8.675, 13.003], [3.94, 7.801, 15.932], [6.162, 3.366, 15.602], [5.934, 4.374, 17.664], [5.951, 3.545, 13.092], [10.39, 2.089, 15.694], [1.838, 9.084, 17.164], [2.5, 11.543, 17.658], [2.666, 5.455, 12.66], [2.242, 10.43, 16.563], [7.55, 6.826, 19.624], [4.882, 5.574, 13.151], [5.702, 7.189, 14.566], [1.273, 10.876, 15.514]]}, "run_times": ["melt and quench of 2 cells with the learned potential PET-MAD, 64 runs (163 atoms): 2,156 to 5,299 s each on 4 vCPUs (AMD EPYC, Intel Xeon).", "r²SCAN relaxation, 128 runs (163 atoms): 114 to 1,486 s each on 16 vCPUs (AMD EPYC, Intel Xeon).", "HSE06 single point, 4 runs (163 atoms): 415 to 686 s each on 16 vCPUs (AMD EPYC, Intel Xeon)."]}